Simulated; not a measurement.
{"formula": "TmAl3C3", "space_group": "P6_3/mmc", "property": "phonon spectrum", "method": {"name": "harmonic phonons by finite displacements in r²SCAN", "program": "Our DFT code for the forces and phonopy 4.13 for the interpolation, with our own scripts for the force constants and sums", "known_error": "In our tests of r²SCAN, 11 of 136 crystals with a measured structure had an imaginary mode, and in 7 crystals whose lowest mode was at 20i to 73i cm⁻¹, VASP's lay within 9 cm⁻¹ of it."}, "notes": ["The force constants are from frozen waves at 4 distinct wavevectors, on a superlattice that is at least 6 Å across.", "The LO–TO splitting is from Born charges and ε∞ found by perturbation theory in our DFT code with r²SCAN.", "The zone's boundary is listed only where a wave doubles the cell.", "The dispersion's lines are in the reciprocal axes of the conventional cell, and run from Γ up to the wave that doubles the primitive cell. A point with * is interpolated, which is least sure for the lowest branches, and can make a real mode imaginary. At ζ = 0 the longitudinal modes have their shift for that direction. On a superlattice under 10 Å across, a low mode with * can be off by half or more, as one was in our test of HfVGe. A mode with * that lies below the lowest calculated one may be the interpolation's own error.", "A negative frequency is an imaginary one.", "Our tests of these vibrations against measurement had no crystal with a partly filled 4f shell in the core.", "The remaining notes are on the crystal's structure and ground state.", "Tm is calculated as trivalent, with its 4f electrons held in the core, so their moment and levels are left out. Its PAW file is pslibrary's, regenerated with an added f projector that was set by agreement with VASP.", "Tm's empty 4f level may really lie below the conduction band, and narrow the gap."], "caution": "Some of these results are doubtful; see the notes after them.", "values": {"has_imaginary_modes": true, "most_imaginary_frequency_cm-1": -91, "most_imaginary_at": "M", "highest_frequency_cm-1": 849, "optical_frequencies_at_gamma_cm-1": [53, 71, 71, 118, 137, 137, 138, 138, 186, 216, 216, 235, 235, 261, 264, 264, 273, 273, 331, 387, 405, 507, 535, 535, 535, 535, 567, 567, 567, 567, 613, 635, 636, 741, 741, 742, 742, 783, 849], "frequencies_at_zone_boundary_cm-1": {"M": [-91, -29, 105, 112, 112, 114, 173, 174, 226, 228, 306, 309, 333, 349, 351, 353, 365, 375, 396, 397, 426, 428, 437, 443, 477, 487, 531, 532, 548, 549, 552, 554, 628, 650, 664, 676, 735, 735, 738, 738, 751, 751], "L": [-68, -68, 110, 110, 113, 113, 174, 174, 227, 227, 308, 308, 340, 340, 350, 350, 373, 373, 396, 396, 430, 430, 436, 436, 483, 483, 532, 532, 548, 548, 553, 553, 637, 637, 672, 672, 735, 735, 738, 738, 751, 751], "A": [48, 48, 48, 48, 74, 74, 138, 138, 138, 138, 210, 210, 225, 225, 225, 225, 269, 269, 269, 269, 339, 339, 397, 397, 535, 535, 535, 535, 567, 567, 567, 567, 612, 612, 636, 636, 742, 742, 742, 742, 849, 849]}, "dispersion_cm-1": {"(ζ, 0, 0)": {"ζ = 0": [0, 0, 0, 53, 71, 71, 118, 137, 137, 138, 153, 186, 216, 216, 235, 235, 261, 264, 270, 273, 273, 331, 387, 405, 507, 535, 535, 535, 567, 567, 567, 567, 613, 635, 636, 645, 741, 742, 742, 783, 808, 849], "ζ = 1/4*": [-62, 44, 96, 99, 112, 112, 145, 161, 181, 188, 265, 273, 280, 284, 292, 295, 310, 313, 345, 349, 349, 364, 413, 424, 478, 499, 533, 538, 540, 544, 554, 554, 612, 628, 642, 668, 738, 738, 758, 776, 786, 792], "ζ = 1/2": [-91, -29, 105, 112, 112, 114, 173, 174, 226, 228, 306, 309, 333, 349, 351, 353, 365, 375, 396, 397, 426, 428, 437, 443, 477, 487, 531, 532, 548, 549, 552, 554, 628, 650, 664, 676, 735, 735, 738, 738, 751, 751]}, "(ζ, ζ, 0)": {"ζ = 0": [0, 0, 0, 53, 71, 71, 118, 137, 137, 138, 153, 186, 216, 216, 235, 235, 261, 264, 270, 273, 273, 331, 387, 405, 507, 535, 535, 535, 567, 567, 567, 567, 613, 635, 636, 645, 741, 742, 742, 783, 808, 849], "ζ = 1/3*": [-86, -86, 91, 92, 151, 151, 151, 151, 316, 316, 354, 354, 362, 362, 374, 380, 380, 380, 408, 408, 427, 427, 427, 430, 475, 475, 523, 523, 591, 597, 598, 598, 602, 603, 610, 610, 713, 713, 732, 732, 760, 761], "ζ = 5/12*": [-92, -64, 97, 101, 127, 129, 166, 167, 270, 271, 335, 339, 350, 358, 365, 366, 369, 372, 405, 407, 418, 424, 431, 434, 475, 482, 531, 537, 554, 559, 568, 569, 618, 636, 644, 654, 724, 724, 735, 735, 756, 757], "ζ = 1/2": [-91, -29, 105, 112, 112, 114, 173, 174, 226, 228, 306, 309, 333, 349, 351, 353, 365, 375, 396, 397, 426, 428, 437, 443, 477, 487, 531, 532, 548, 549, 552, 554, 628, 650, 664, 676, 735, 735, 738, 738, 751, 751]}, "(0, 0, ζ)": {"ζ = 0": [0, 0, 0, 71, 71, 118, 137, 137, 138, 138, 186, 216, 216, 224, 235, 235, 264, 264, 273, 273, 331, 350, 387, 405, 535, 535, 535, 535, 567, 567, 567, 567, 610, 613, 635, 636, 741, 741, 742, 742, 848, 849], "ζ = 1/4*": [26, 26, 38, 65, 65, 104, 137, 137, 138, 138, 195, 219, 219, 220, 232, 232, 266, 266, 272, 272, 333, 346, 390, 403, 535, 535, 535, 535, 567, 567, 567, 567, 611, 613, 635, 636, 741, 741, 741, 741, 849, 849], "ζ = 1/2": [48, 48, 48, 48, 74, 74, 138, 138, 138, 138, 210, 210, 225, 225, 225, 225, 269, 269, 269, 269, 339, 339, 397, 397, 535, 535, 535, 535, 567, 567, 567, 567, 612, 612, 636, 636, 742, 742, 742, 742, 849, 849]}}, "density_of_states": {"bin_width_cm-1": 50, "percent_of_modes": [0, 3, 8, 5, 3, 6, 10, 10, 8, 4, 8, 7, 7, 3, 8, 6, 1], "percent_imaginary": 3.8}, "mean_frequency_cm-1": null, "zero_point_energy_meV_per_atom": null, "vibrational_entropy_J_per_K_mol_atoms": null, "isochoric_heat_capacity_J_per_K_mol_atoms": null}, "structure": {"cell": {"a": 3.398, "c": 17.126}, "sites": [["Tm", "2a", 0, 0, 0], ["Al", "2c", "1/3", "2/3", 0.25], ["Al", "4f", "1/3", "2/3", 0.6329], ["C", "2d", "1/3", "2/3", 0.75], ["C", "4f", "1/3", "2/3", 0.0913]], "relaxed_in": "r²SCAN", "starting_structure": "a calculated one from the Materials Project"}, "ground_state": {"method": "r²SCAN", "program": "our DFT code", "energy_above_hull_meV_per_atom": 0, "magnetic_order_without_4f_moments": "none"}, "notes_on_the_results": {"notes": ["There are imaginary modes at 2 of the 4 wavevectors that were calculated. The lowest calculated mode is 91i cm⁻¹ at M. It has 82% of its kinetic energy on Al and 12% on C, and moves the atoms mostly along c. Al moves furthest. So the crystal would distort at 0 K, unless zero-point motion prevents it. Heat can make such a structure stable, which harmonic phonons can't show.", "The optical frequencies at Γ are without the shift of the longitudinal modes, which takes none above the highest.", "The sums over the modes don't count as values, since they need every mode to be real. With every imaginary mode, which is 3.8% of all, taken as a real one of the same size, the sums over the zone give a mean frequency of 418 cm⁻¹, a zero-point energy of 77.8 meV per atom, and at 298 K an entropy of 16.7 and a heat capacity of 17.5 J/(K·mol of atoms). The lowest gap in the spectrum runs from 447 to 473 cm⁻¹.", "The remaining notes are on the crystal's structure and ground state.", "In r²SCAN, a gap as narrow as this crystal's is often half the real one, or less."]}, "run_times": {"this_property": ["Our DFT code, r²SCAN single point (14 atoms, 576 k-points): 21 s on 4 vCPUs (AMD EPYC).", "Our DFT code, r²SCAN single point, 29 runs: from 21 s (14 atoms, 576 k-points) to 60 s (28 atoms, 288 k-points) on 16 vCPUs (AMD EPYC), summing to 18 min.", "Our DFT code, r²SCAN DFPT permittivity and Born charges with their ground state (14 atoms, 162 k-points, 1,024-point k-mesh for the field's response in a reduced basis, 1,296-point k-mesh for the sum of the electric susceptibility): 1.8 min on 16 vCPUs (AMD EPYC).", "phonopy, phonon spectrum and thermal properties from given force constants (14 atoms): 4 s on 4 vCPUs (AMD EPYC).", "phonopy, phonon density of states from given force constants (14 atoms): 3 s on 4 vCPUs (AMD EPYC).", "phonopy, phonon dispersion from given force constants (14 atoms): 2 s on 4 vCPUs (AMD EPYC).", "Together these used 5.4 vCPU-hours."]}}